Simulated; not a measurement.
{"formula": "RbLuCuTe3", "space_group": "Cmcm", "property": "optical response and colour of a metal", "method": {"name": "r²SCAN+rVV10", "program": "dft", "known_error": "In our tests on 21 metals, its reflectance near 633 nm missed the measured one by 4 percentage points in the median, but by 19 to 28 in copper, TiN and AuAl₂, and in an earlier test by 38 in VN."}, "notes": ["The spectrum is that of independent particles, without local fields or spin–orbit coupling. The free electrons' damping isn't calculated, but taken as 0.1 eV. The transitions between bands are smeared by 0.1 eV, and their lifetimes, which would smooth peaks and dips, are left out.", "A reflectance is a flat surface's at normal incidence, and the colour is that of its mirror reflection in daylight. They and ε are means over polarisations. The film is free-standing and has that mean ε, and the sunlight is AM1.5G. The sphere is far smaller than the wavelength, and a value for a range is a mean over photon energy. The dip is the lowest clear local minimum from 390 to 750 nm, and its place is only rough.", "The lowest plasmon is taken as the first energy at which ε₁ rises through zero with an ε₂ under 2, or under 5 if that zero is sharp. The strongest peak of energy loss can lie far higher. Over 8 eV ε₁ often grazes zero, so the plasmon can be many eV wide, and another zero could have counted. Its energy hasn't been tested against measurement."], "structure": {"cell": {"a": 4.118, "b": 16.551, "c": 11.09}, "sites": [["Rb", "4c", 0, 0.2538, 0.25], ["Lu", "4a", 0, 0, 0], ["Cu", "4c", 0, 0.5329, 0.25], ["Te", "4c", 0, 0.9341, 0.25], ["Te", "8f", 0, 0.3754, 0.5603]], "relaxed_in": "r²SCAN+rVV10", "starting_structure": "a calculated one from the Open Quantum Materials Database"}, "values": {"unscreened_plasma_energy_of_free_electrons_eV": 2.12, "least_unscreened_plasma_energy_over_polarisations_eV": 0.58, "polarisation_of_plasmon_and_onset": "along a", "lowest_plasmon_eV": 12.95, "interband_onset_eV": null, "reflectance_percent": {"450 nm": 24, "550 nm": 18, "633 nm": 13, "650 nm": 12}, "permittivity_at_633_nm": {"ε1": 4.2, "ε2": 1.3}, "dip_in_reflectance": {"wavelength_nm": 680, "reflectance_percent": 12}, "interband_ε2": {"0.5 eV": 16, "0.75 eV": 12, "1 eV": 3.7, "1.25 eV": 2.7, "1.5 eV": 1.8, "2 eV": 1.1, "3 eV": 3.5, "5 eV": 5.6}, "colour_CIELAB": {"L*": 48, "a*": -2, "b*": -13, "C*": 14}, "sunlight_absorbed_by_an_opaque_piece_percent": 71, "daylight_through_a_10_nm_film_percent": 84, "width_of_hyperbolic_range_eV": 0.61, "absorption_of_a_small_sphere_in_water_um2_per_um3": {"400 to 700 nm": 4.5, "700 to 1350 nm": 16}, "mean_interband_ε2_from_800_to_2500_nm": 6.4}, "ground_state": {"method": "r²SCAN+rVV10", "program": "dft", "energy_above_hull_meV_per_atom": 30, "magnetic_order": "none"}, "notes_on_the_results": {"notes": ["The free electrons' plasma energy is 2.12 eV (2.9 along a, 0.6 along b and 2.2 along c). The plasmon is given for light polarised along a, where the crystal conducts best. That polarisation's ε₁ first rises through zero at 1.53 eV, but with an ε₂ of 2.3 that is too damped to count as a plasmon. With such a loss a zero counts only if its width is under a fifth of its energy, and this one's width is 0.58 eV. The lowest zero that is sharp, or has little loss, is the plasmon at 12.95 eV. By axis, the lowest plasmons are: none under 8 eV (a zero at 1.53 eV is too damped) along a, none under 8 eV (a zero at 0.10 eV is too damped) along b and 1.34 eV along c.", "Up to 8 eV, the mean ε₂ of the transitions between bands has local peaks of 8.6 at 3.5 eV and 8.4 at 5.8 eV. For light polarised along a, the ε₂ of the transitions between bands is already over 1 at 0.3 eV, the lowest energy that is looked at, so no onset is given. But it falls under 1 higher up. Counting only energies below 5 eV, it stays there longest from 1.80 eV, and that stretch ends at 2.44 eV. A clear window, in which it stays under 1 just above the plasmon, is looked for only where the plasmon lies under 5 eV.", "At 633 nm, by axis, ε is 2.7 + 0.85i along a, 5.4 + 2.6i along b and 4.5 + 0.47i along c. Depending on the polarisation, it reflects 7% along a, 19% along b and 13% along c, a contrast of 12 points.", "Between 0.5 and 5 eV, a small sphere of it in water absorbs with its most prominent peak at 1.15 eV, where its cross-section for each volume is 34 μm² per μm³ and ε is −3.3 + 1.6i for the polarisation that absorbs most. The sphere's plasmon needs ε₁ near −3.5 and a small ε₂.", "From 0.74 eV to 1.35 eV the crystal is hyperbolic: ε₁ is negative for one polarisation and positive for another, and in both larger in size than ε₂. The loss matters least at 0.88 eV, where ε is −15 + 9.7i along a, 8.3 + 3.3i along b and −14 + 5.5i along c. Its lower end is set by the negative ε₁, and just beyond it ε is −19 + 19i along c. Its upper end is set by the negative ε₁, and just beyond it ε is −2.5 + 2.5i along a.", "The remaining notes are on the crystal's structure and ground state.", "Spin–orbit coupling takes the ground state's density of states at the Fermi level from 0.48 to 0.37 per eV per atom."]}, "run_times": {"this_property": ["r²SCAN+rVV10 single point with independent-particle optics (12 atoms, 180 k-points, 90-point k-mesh for the optics, 214 bands, k·p interpolation between the k-points): 78 s on 16 vCPUs (AMD EPYC)."]}}